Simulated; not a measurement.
{"formula": "LiEuGdS3", "space_group": "C2/m", "property": "electric field gradients and quadrupole couplings", "method": {"name": "r²SCAN", "program": "dft", "known_error": "In our tests on 74 crystals, none a known magnet or with a U, 83 quadrupole couplings lay typically 10% from the measured ones, but small ones can be far off, and in four salts with nearly degenerate d orbitals Fe's Mössbauer splittings were mostly 1.6 to 3 times too large."}, "notes": ["The gradients are for atoms at rest. Vzz is the tensor's principal value of largest size. A coupling is the size of eQVzz/h, for the isotope's tabulated quadrupole moment Q (Stone, IAEA, INDC(NDS)-0833, 2021). A site's number counts its element's sites in the structure's order.", "Spin–orbit coupling is left out, which can move the gradients at and beside Eu and Gd. In our tests it moved some heavy elements' by next to nothing, and Bi's in Bi₂Se₃ by over half.", "The gradient at Gd is less sure than the known error says: in our tests on three metals, Gd's was 0.4 to 1.6 times the measured one.", "We haven't compared a gradient at Eu with measurement, so the known error doesn't cover it.", "The gradients are those of the magnetic state, whose order, uneven filling of the orbitals or slight distortion can give a site a gradient or an asymmetry that the structure's symmetry forbids. Where it makes a site's atoms differ, the largest is given. An NQR line leaves out the hyperfine field of that order, which would split it.", "The remaining notes are on the crystal's structure and ground state.", "r²SCAN can make the volume of a compound of divalent Eu 5% too small.", "r²SCAN can choose the wrong magnetic order in a metal."], "caution": "Some of these results are doubtful; see the notes after them.", "values": {"sites": {"Li": {"Vzz_1e21_V_per_m2": -0.12, "asymmetry": 0.4, "Vzz_axis": "along c (towards a neighbouring S)", "isotope": "7Li", "quadrupole_coupling_size_MHz": 0.116, "highest_NQR_line_MHz": 0.06}, "Eu": {"Vzz_1e21_V_per_m2": 5.52, "asymmetry": 0.43, "isotope": "151Eu", "quadrupole_coupling_size_MHz": 121, "highest_NQR_line_MHz": 35.0}, "Gd": {"Vzz_1e21_V_per_m2": 0.88, "asymmetry": 0.74, "isotope": "155Gd", "quadrupole_coupling_size_MHz": 27.2, "highest_NQR_line_MHz": 14.8}, "S1": {"Vzz_1e21_V_per_m2": -0.66, "asymmetry": 0.54, "isotope": "33S", "quadrupole_coupling_size_MHz": 1.1, "highest_NQR_line_MHz": 0.578}, "S2": {"Vzz_1e21_V_per_m2": 1.39, "asymmetry": 0.87, "isotope": "33S", "quadrupole_coupling_size_MHz": 2.33, "highest_NQR_line_MHz": 1.3}, "S3": {"Vzz_1e21_V_per_m2": -0.8, "asymmetry": 0.04, "isotope": "33S", "quadrupole_coupling_size_MHz": 1.34, "highest_NQR_line_MHz": 0.671}, "S4": {"Vzz_1e21_V_per_m2": 0.57, "asymmetry": 0.31, "isotope": "33S", "quadrupole_coupling_size_MHz": 0.963, "highest_NQR_line_MHz": 0.489}}}, "structure": {"cell": {"a": 16.961, "b": 3.942, "c": 8.215, "beta": 104.27}, "sites": [["Li", "4i", -0.0014, 0, 0.6982], ["Eu", "4i", 0.3663, 0, 0.9338], ["Gd", "4i", 0.3337, 0, 0.4076], ["S", "2a", 0, 0, 0], ["S", "2d", 0, 0.5, 0.5], ["S", "4i", 0.166, 0, 0.3529], ["S", "4i", 0.176, 0, 0.8265]], "relaxed_in": "r²SCAN", "starting_structure": "a calculated one from the Open Quantum Materials Database"}, "ground_state": {"method": "r²SCAN", "program": "dft", "energy_above_hull_meV_per_atom": 0, "magnetic_order": "antiferromagnetic", "kind_of_order_is_decided_in_this_method": false}, "notes_on_the_results": {"notes": ["At Eu, Gd, S1, S2, S3 and S4, a coarser mesh of k-points may change the gradient by up to a quarter, or by 0.04 × 10²¹ V/m² where it is small.", "Where the asymmetry is near 1, Vzz's sign and axis say little.", "The remaining notes are on the crystal's structure and ground state.", "The magnetic order is undecided, since the lowest states are too close to rank with confidence.", "r²SCAN puts europium's filled 4f states too high, which often closes a gap. In that functional the crystal's electrons nearly fill whole bands, so the real one may well be a semiconductor."]}, "run_times": {"this_property": ["r²SCAN single point with electric field gradients, 3 runs (24 atoms, 378 k-points, spin-polarised): 63 min to 3.7 h each on 32 vCPUs, summing to 6.9 h.", "r²SCAN single point with electric field gradients, 2 runs (24 atoms, spin-polarised): 5.5 min (168 k-points) and 7.8 min (378 k-points) on 16 vCPUs (Intel Xeon).", "r²SCAN single point with electric field gradients, out of memory (24 atoms, 378 k-points, spin-polarised): 3 s on 32 vCPUs (Intel Xeon).", "r²SCAN single point with electric field gradients, with its SCF unconverged (24 atoms, 378 k-points, spin-polarised): 46 min on 16 vCPUs (Intel Xeon).", "Together these used 237 vCPU-hours."]}}